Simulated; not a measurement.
{"formula": "Cu2WS4", "space_group": "P-42m", "property": "band gap", "method": {"name": "HSE06, without phonons or spin–orbit coupling, but for the values that name the coupling", "program": "dft", "known_error": "In our tests on nine compounds of Cu with an early transition metal, HSE06 was usually too wide, by 0.3 eV on average, and in two such oxides of Ag it was within 0.25."}, "notes": ["HSE06's band edges were sought on its k-mesh, at points where the ground state's bands lie at or near their edges, and where its own levels pointed to a narrower gap. So a place that symmetry doesn't fix is usually taken from those bands, and is only rough.", "The change that spin–orbit coupling makes to the gap is from HSE06 made self-consistent with it.", "Coordinates of k are in the reciprocal axes of the conventional cell."], "caution": "The crystal's structure or ground state is in some doubt; see the notes after the results.", "values": {"band_gap_eV": 2.17, "gap_type": "indirect", "valence_top_at": "A", "conduction_bottom_at": "X", "least_direct_gap_eV": 2.66, "least_direct_gap_at": "near k = (0.4, 0, 0)", "band_gap_with_spin_orbit_eV": 2.15, "least_direct_gap_with_spin_orbit_eV": 2.63}, "measured": ["Measured on Cu2WS4 (I-42m): band gap 2.1 eV (powder, diffuse reflectance).", "Measured on Cu2WS4 (I-42m): optical gap 2.1 eV (roughly, at an unstated temperature, by diffuse reflectance, on a powder)."], "structure": {"cell": {"a": 5.384, "c": 5.188}, "sites": [["Cu", "2e", 0.5, 0, 0], ["W", "1a", 0, 0, 0], ["S", "4n", 0.2394, 0.2394, 0.2487]], "relaxed_in": "r²SCAN+rVV10", "starting_structure": "a calculated one from the Materials Project"}, "ground_state": {"method": "r²SCAN+rVV10", "program": "dft", "energy_above_hull_meV_per_atom": 46, "band_gap_eV": 1.46, "band_gap_with_spin_orbit_eV": 1.43, "magnetic_order": "none"}, "notes_on_the_results": {"notes": ["The remaining notes are on the crystal's structure and ground state.", "Another structure of this formula, a measured one (COD 7117863) in space group I-42m, lies 7 meV per atom below the crystal."]}, "run_times": {"this_property": ["HSE06 single point with band energies, 2 runs (7 atoms): 11 s (36 k-points, bands at 3 k-points) and 20 s (108 k-points, bands at 7 k-points) on 16 vCPUs (AMD EPYC).", "HSE06+SOC single point with band energies (7 atoms, 36 k-points, bands at 3 k-points): 71 s on 16 vCPUs (AMD EPYC).", "Together these used 27 vCPU-minutes."]}}